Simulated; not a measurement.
{"formula": "RbSrVBr6", "space_group": "P-31c", "property": "band gap", "method": {"name": "HSE06, without phonons or spin–orbit coupling", "program": "dft", "known_error": "In our tests on 44 magnetic insulators of 3d metals, HSE06 missed the measured gap, mostly an edge of absorption, by 0.7 eV on average, and was usually too wide."}, "notes": ["The least direct gap is taken within one spin.", "Excitations within a partly filled d shell can absorb light far below this gap.", "The remaining notes are on the crystal's structure and ground state.", "r²SCAN+U+rVV10 can choose the wrong magnetic order, or give one to a crystal that really has none."], "caution": "The crystal's structure or ground state is in some doubt; see the notes after the results.", "structure": {"cell": {"a": 7.415, "c": 13.626}, "sites": [["Rb", "2b", 0, 0, 0], ["Sr", "2c", "1/3", "2/3", 0.25], ["V", "2d", "2/3", "1/3", 0.25], ["Br", "12i", 0.0477, 0.392, 0.6397]], "relaxed_in": "r²SCAN+U+rVV10 (U = 1 eV on V)", "starting_structure": "a calculated one from the Alexandria database"}, "values": {"band_gap_eV": 2.8, "gap_type": "indirect", "valence_top_at": "M", "conduction_bottom_at": "Γ", "least_direct_gap_eV": 2.9, "least_direct_gap_at": "Γ", "sizes_of_the_largest_moments_within_atomic_spheres_μB": {"V": 1.85}}, "ground_state": {"method": "r²SCAN+U+rVV10", "program": "dft", "energy_above_hull_meV_per_atom": 72, "band_gap_eV": 1.48, "magnetic_order": "ferromagnetic", "kind_of_order_is_decided_in_this_method": false}, "notes_on_the_results": {"notes": ["Both edges belong to the majority spin.", "The remaining notes are on the crystal's structure and ground state.", "The magnetic order is undecided, since the lowest states are too close to rank with confidence. The spins lie 7.4 Å or more apart and hardly couple, so they would be paramagnetic at all but the lowest temperatures."]}, "run_times": {"this_property": ["HSE06 single point with band energies (18 atoms, 12 k-points, bands at 2 k-points, spin-polarised): 56 s on 16 vCPUs (Intel Xeon)."]}}